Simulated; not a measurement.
{"formula": "Ag2ZnSnS4", "space_group": "I-42m", "property": "point defect", "of": {"defect": "Ag vacancy"}, "method": {"name": "HSE06 supercell at one k-point, with the atoms held where r²SCAN left them after a search in PBEsol, and corrected for its size", "program": "VASP 6.6.1, with our DFT code for the band gap and the permittivities, and pydefect 0.10.1 for the correction", "known_error": "This sort of defect wasn't checked systematically, but donors' levels deeper than 0.1 eV were 0.3 eV from measured ones on average, and anion vacancies' 0.5 eV."}, "notes": ["Charges from +1 to −1 were calculated, in a supercell of 48 atoms whose images lie 10.6 Å apart. There, at one mean-value k-point, away from Γ, VASP relaxed eight defect structures with PBEsol, and then, with r²SCAN, the best at each charge that the defect held. A relaxation stops, often at its first step in the second functional, once it is predicted to gain under 4 meV more in the first or 8 meV in the second, and that gain is counted. One that runs out of steps may have up to 50 meV left. The size correction (after Kumagai and Oba) uses a static permittivity of 8.8 to 10.3 by axis.", "The remaining notes are on the crystal's structure and ground state.", "A real form can lie above another if it is made at high pressure or temperature. DFT can also misrank two forms, as r²SCAN puts rutile above anatase, and hcp Co above bcc.", "r²SCAN puts Cu's and Ag's filled d levels too high, so such a compound's gap is typically 0.6 to 1.1 eV too narrow, and can close."], "caution": "Some of these results are doubtful; see the notes after them.", "structure": {"cell": {"a": 5.482, "c": 12.202}, "sites": [["Ag", "4d", 0, 0.5, 0.25], ["Zn", "2a", 0, 0, 0], ["Sn", "2b", 0, 0, 0.5], ["S", "8i", 0.2442, 0.2442, 0.1145]], "relaxed_in": "r²SCAN", "starting_structure": "a calculated one from the Materials Project"}, "values": {"host_band_gap_eV": 1.34, "stable_charges": [1, -1], "further_charges_may_be_stable": true, "transition_levels": [{"charges": "+1/-1", "above_valence_band_eV": 0.13, "below_conduction_band_eV": 1.21}]}, "ground_state": {"method": "r²SCAN", "program": "our DFT code", "energy_above_hull_meV_per_atom": 20, "magnetic_order": "none"}, "notes_on_the_results": {"notes": ["VASP then ran HSE06 on three of the defect's structures and on the perfect cell, with the atoms held. Those are the states that were stable in r²SCAN or might become so, and the hybrid hasn't tested any other charge. The valence-band top is the perfect cell's highest level, moved by r²SCAN's step from its k-point to the true top, and the gap of 1.3 eV is HSE06's by our DFT code. These values leave out spin–orbit coupling, which narrows the ground state's gap by 0.02 eV.", "As the Fermi level rises through the gap, the defect's charge goes from +1 to −1. (+1/−1) lies 0.13 eV above the valence-band top and 1.21 eV below the conduction-band bottom. It takes more than one electron at once, but there the charge 0 lies 0.03 eV higher by a hydrogen-like estimate, so near that a negative U isn't shown.", "Counting from the valence-band top, the study from r²SCAN's energies, in the same gap, has (+1/0) at 0.00 eV; (0/−1) shallow, about 0.097 eV from the valence-band top by a hydrogen-like model.", "At a charge of −1, its 4 nearest S (at first 2.55 Å away) move about 0.15 Å inwards. At a charge of +1, its 4 nearest S (at first 2.55 Å away) move by 0.1 to 0.5 Å inwards.", "In HSE06 some of the charge is in a band at a charge of 0, so that state is left out.", "A charge of 0 came out stable in r²SCAN, and here its energy is only an estimate, so the level that skips it may be false.", "The remaining notes are on the crystal's structure and ground state.", "The crystal lies 20 meV per atom above another structure of this formula, one from Alexandria in space group I-4."]}, "run_times": {"this_property": ["Our DFT code, HSE06 single point with band energies (8 atoms, 75 k-points, bands at 1 k-point): 33 s on 16 vCPUs (AMD EPYC).", "Our DFT code, r²SCAN single point with band energies (8 atoms, 147 k-points, bands at 4 k-points): 6 s on 4 vCPUs (AMD EPYC).", "Our DFT code, r²SCAN DFPT Γ-point phonons, permittivity and Born charges with their ground state (8 atoms, 200 k-points, 600-point k-mesh for the density and further k-points of its own for the field's response): 5.3 min on 4 vCPUs (Intel Xeon 6975P-C).", "pydefect, finite-size charge corrections, 12 runs: 1 to 4 s each on 4 vCPUs (AMD EPYC), summing to 28 s.", "Its runs, timed or not, include those on the perfect crystal, and the semilocal search for the defect's structures."]}}